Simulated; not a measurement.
{"formula": "Ti6CoNi", "space_group": "I4/mmm", "property": "Bader charges", "method": {"name": "r²SCAN, with Bader's analysis of an all-electron density by linearised augmented plane waves (LAPW), on the structure that was relaxed by PAW", "program": "The DFT code, after a first analysis in the DFT code", "known_error": "LAPW is used since a first analysis by PAW showed a very flat density between the atoms. There a small change of the density can create, remove or multiply the electrons outside the atoms, and the DFT code warns that even a small error or strain can change an atom's charge by over 1 e. We give no figure for LAPW's own error, and these values are for one functional, one volume and one k-mesh, and for its default basis. A larger basis can still change or remove a faint maximum."}, "notes": ["Sites are numbered by element in the order of the structure's list, and are given only where an element's atoms differ by 0.05 e or more.", "A Bader charge is not an oxidation state: in a salt it's usually smaller, and in an alloy it also counts how the atoms share the space.", "Our own script averages the atoms' charges, and gives any maximum of the density on a bond between two like atoms of a non-metal or metalloid to those atoms.", "Electrons between the atoms, as in an electride, count as an atom's unless the density has a maximum there.", "The remaining notes are on the crystal's structure and ground state.", "r²SCAN puts the magnetic metals Cr, Fe and Co too low in energy beside many of their compounds, so one that has been made can seem unstable, most of all where that element is among its competing phases.", "r²SCAN can give a metal moments that are too large, or that the real one lacks, and can choose the wrong order."], "structure": {"cell": {"a": 4.211, "c": 13.707}, "sites": [["Ti", "4e", 0, 0, 0.2495], ["Ti", "8g", 0, 0.5, 0.1106], ["Co", "2a", 0, 0, 0], ["Ni", "2b", 0, 0, 0.5]], "relaxed_in": "r²SCAN", "starting_structure": "a calculated one from the Alexandria database"}, "values": {"mean_charges_e": {"Ti": 0.56, "Co": -1.41, "Ni": -1.5}, "charges_of_unlike_sites_e": {"Ti1": 0.27, "Ti2": 0.7}, "mean_basin_volumes_Å3": {"Ti": 14.0, "Co": 17.9, "Ni": 17.9}, "electrons_outside_the_atoms_per_formula_unit": 0.43}, "ground_state": {"method": "r²SCAN", "program": "dft", "energy_above_hull_meV_per_atom": 42, "magnetic_order": "antiferromagnetic"}, "notes_on_the_results": {"notes": ["The density has maxima away from the nuclei, whose 0.43 electrons per formula unit belong to no atom.", "Those maxima are faint: on the way to a nearby nucleus the density falls by at most 0.1%. The charges of a formula unit's atoms add up to the electrons outside the atoms, and so depend on them too.", "Without the faint maxima, the charge of one of Ti's sites would be about 0.11 e lower, by a rough estimate that shares each maximum equally among its nearest atoms.", "A run by PAW on the same build, with a cutoff of 700 eV, has 0.42 electrons per formula unit outside the atoms, and the same charges within 0.01 e.", "The LAPW run was spin-polarised, and its cell of 16 atoms ended with an absolute magnetisation of 5.72 μB, for the first analysis's 5.48."]}, "run_times": {"this_property": ["r²SCAN single point with Bader charges (16 atoms, 392 k-points, spin-polarised): 62 s on 16 vCPUs (AMD EPYC).", "r²SCAN all-electron LAPW single point with Bader charges (16 atoms, 392 k-points, spin-polarised): 12 min on 4 vCPUs (Intel Xeon).", "r²SCAN single point with Bader charges (16 atoms, 392 k-points, spin-polarised, 700 eV cutoff): 2.6 min on 4 vCPUs (Intel Xeon).", "Together these used 73 vCPU-minutes."]}}